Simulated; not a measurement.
{"formula": "RhPdSn2", "space_group": "Pmc2_1", "property": "Mössbauer parameters", "of": {"nucleus": "119Sn"}, "method": {"name": "r²SCAN", "program": "dft", "known_error": "In our tests its isomer shifts missed 27 measured ones by 0.12 mm/s on average, and its splittings were typically a quarter off, and too large for tin(II)."}, "notes": ["The parameters are for atoms at rest. Velocities are for the γ ray of 23.87 keV. The splitting has the sign of eQVzz, for the excited level's tabulated quadrupole moment Q of −132 mb (Stone, IAEA, INDC(NDS)-0833, 2021). A site's number counts its element's sites in the structure's order.", "The isomer shift is against CaSnO₃ or SnO₂, from the density at the nucleus by a straight line that is fitted to the measured shifts of 27 sites. How well it ranks similar crystals hasn't been tested.", "Spin–orbit coupling is left out, which can move the gradients at and beside Sn. In our tests it moved some heavy elements' by next to nothing, and Bi's in Bi₂Se₃ by over half."], "structure": {"cell": {"a": 3.926, "b": 6.585, "c": 5.887}, "sites": [["Rh", "2a", 0, 0.0438, 0], ["Pd", "2b", 0.5, 0.4473, 0.0157], ["Sn", "2a", 0, 0.3315, 0.312], ["Sn", "2b", 0.5, 0.1525, 0.7086]], "relaxed_in": "r²SCAN", "starting_structure": "a guess, made by putting other elements into another crystal's structure, and relaxing or resizing it with learned potentials"}, "values": {"sites": {"Sn1": {"isomer_shift_mm_per_s": 1.84, "quadrupole_splitting_mm_per_s": 0.65, "Vzz_1e21_V_per_m2": -7.84, "asymmetry": 0.2, "Vzz_axis": "at 17° to its shortest bond (to Rh)"}, "Sn2": {"isomer_shift_mm_per_s": 1.79, "quadrupole_splitting_mm_per_s": -1.14, "Vzz_1e21_V_per_m2": 13.8, "asymmetry": 0.07, "Vzz_axis": "at 80° to its shortest bond (to Pd)"}}, "mean_isomer_shift_mm_per_s": 1.82}, "ground_state": {"method": "r²SCAN", "program": "dft", "energy_above_hull_meV_per_atom": 0, "magnetic_order": "none"}, "notes_on_the_results": {"notes": ["By Löwdin's projections, Sn1's valence shell holds 1.43 s and 2.58 p electrons, of which the p orbital along the axis of Vzz holds 0.90 electrons, and the two across it 0.84 each on average; Sn2's valence shell holds 1.41 s and 2.55 p electrons, of which the p orbital along the axis of Vzz holds 0.78 electrons, and the two across it 0.89 each on average. These counts move charge from anions to cations, so they compare only between sites with like neighbours, and to about 0.03 electron. In our tests an imbalance of under 0.2 electron followed the gradient poorly. In a few test crystals an s electron was worth about +3.6 mm/s of shift, and a p electron −0.4."]}, "run_times": {"this_property": ["r²SCAN single point with electric field gradients, 2 runs (8 atoms): 19 s (1,232 k-points) and 38 s (2,520 k-points) on 16 vCPUs (AMD EPYC).", "r²SCAN single point (8 atoms, 540 k-points): 52 s on 4 vCPUs (AMD EPYC).", "Together these used 19 vCPU-minutes."]}}